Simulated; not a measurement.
{"formula": "GaPO4", "space_group": "P2_1", "property": "orbital make-up of the electronic states", "method": {"name": "r²SCAN, with Löwdin's projections of the states", "program": "our DFT code", "known_error": "In our tests on 61 crystals, our DFT code and VASP agreed within 0.05 eV on a centre and 1 point on a share nine times in ten, but another choice of orbitals often changes a share by 10 to 60% of itself, and typically moves a centre by 0.1 eV, or by 0.3 for an early metal's d and 0.7 for a metal's p."}, "notes": ["Our DFT code projects the states on free atoms' orbitals, made orthogonal by Löwdin's method, and our own script averages over energy, so counts and shares are approximate.", "A shell's centre is the mean energy of the middle 80% of its filled states, over all its element's atoms, and its marks are the means around their 10% and 90% points. Its count includes its share of the bonds, so a formally empty shell has one too.", "What a shell has below the lowest energy that is counted, as in the 2s bands of N, O and F, is left out, so its count can be short.", "Energies are from the valence-band top, and states are counted down to −12 eV, or −17 for Ga 4s. A shell may have gaps between its marks, so its centre is a mean and needn't be a level. Weight in a distant band can pull a mark far out, and the centre too.", "The shares of the highest filled and the lowest empty state are means over any states that are degenerate with them. Those within 0.3 eV can differ, since a flatter band nearby can outweigh that state.", "The remaining notes are on the crystal's structure and ground state.", "The gap in r²SCAN is typically 20 to 30% too narrow, by our tests."], "caution": "Some of these results are doubtful; see the notes after them.", "values": {"filled_shells": {"Ga 4s": {"electrons_per_atom": 0.5, "centre_eV": -7.32, "lower_mark_eV": -8.9, "upper_mark_eV": -3.6}, "Ga 4p": {"electrons_per_atom": 0.8, "centre_eV": -4.39, "lower_mark_eV": -7.0, "upper_mark_eV": -1.7}, "P 3p": {"electrons_per_atom": 1.0, "centre_eV": -4.74, "lower_mark_eV": -6.6, "upper_mark_eV": -2.2}, "O 2p": {"electrons_per_atom": 5.0, "centre_eV": -2.4, "lower_mark_eV": -6.3, "upper_mark_eV": -0.3}}, "shares_within_0.3_eV_of_the_valence_band_top_percent": {"O 2p": 98, "the rest": 2}, "shares_within_0.3_eV_of_the_conduction_band_bottom_percent": {"Ga 4s": 48, "O 2p": 9, "Ga 4p": 5, "P 3p": 1, "the rest": 38}, "shares_of_the_highest_filled_state_percent": {"O 2p": 99, "the rest": 1}, "shares_of_the_lowest_empty_state_percent": {"Ga 4s": 51, "O 2p": 8, "the rest": 41}}, "structure": {"cell": {"a": 4.901, "b": 8.32, "c": 5.043, "beta": 118.84}, "sites": [["Ga", "2a", 0.0583, 0, 0.3343], ["P", "2a", 0.2652, 0.6251, 0.316], ["O", "2a", 0.0722, 0.5022, 0.3836], ["O", "2a", 0.1271, 0.7916, 0.2869], ["O", "2a", 0.2591, 0.5747, 0.0204], ["O", "2a", 0.3951, 0.1273, 0.4309]], "relaxed_in": "r²SCAN", "starting_structure": "a calculated one from the Alexandria database"}, "ground_state": {"method": "r²SCAN", "program": "our DFT code", "energy_above_hull_meV_per_atom": 22, "magnetic_order": "none"}, "notes_on_the_results": {"notes": ["The rest of the states lies in shells that aren't named, such as most elements' outer s, or in no orbital, as between the atoms. At the lowest empty state it is so large that the named shells are a poor description.", "The remaining notes are on the crystal's structure and ground state.", "The crystal lies 22 meV per atom above another structure of this formula, a measured one (COD 1518035) in space group P3_121."]}, "run_times": {"this_property": ["Our DFT code, r²SCAN single point with density of states (12 atoms, 108 k-points, 1,183-point k-mesh for the density of states): 20 s on 16 vCPUs (AMD EPYC)."]}}